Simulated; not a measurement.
{"series": "Knocking atoms off bare β-Si₃N₄(10-10), then modified (2 N replaced by 3 O: 4 in the cell, or 3.0 per nm²), along the normal", "what_changes": "the kicked atoms", "about": "These values are gathered from the members' own records, and the series may have further members that aren't given here. A pair of members is compared in the methods that have both. The methods disagree on it if two put it in opposite orders, each by more than any stated margin, and it's otherwise too close to tell if one is within that margin. Signs are counted likewise. A percentage is null where the mean size is within the margin. Agreement between methods doesn't show that they're right.", "quantities": [{"quantity": "the least kick that takes it off, in eV", "methods_and_checks": ["Molecular dynamics in r²SCAN in VASP, on few k-points, with each threshold found to within 3%. Where surfaces are compared, each has one site, chosen for its few bonds to the host, and beside a foreign atom if any is. It needn't be the easiest site. A group's atoms all get the same velocity, and the threshold for a recoil of just one of them could be quite different. A sample was searched again in other functionals. Three thresholds in r²SCAN were checked against electron-beam damage. A threshold's largest part is the energy to free an atom, which was checked by 24 elements' cohesive energies, without zero-point or spin–orbit terms. In r²SCAN those are a mean of 0.36 eV (6%) off, and the differences between elements 0.51 eV (25%), of which 94% have the right sign. The three thresholds meet the marks that were set beforehand, and those differences miss theirs, of 20%. Neither check has a surface of this sort, so it's unchecked."], "members": [{"member": "Si from atom 82, with 4 bonds to N and O", "note": "It probably has to squeeze past another atom.", "r²SCAN": 20.9}, {"member": "Si from atom 83, with 4 bonds to N and O", "note": "It probably has to squeeze past another atom.", "r²SCAN": 21.2}, {"member": "SiO from atom 82, with 4 bonds to N, O and Si", "note": "SiO₂ leaves.", "r²SCAN": 13.5}, {"member": "SiO from atom 83, with 4 bonds to N, O and Si", "note": "It probably has to squeeze past another atom.", "r²SCAN": 20.3}, {"member": "SiO₃ from atom 83, with 4 bonds to N and Si", "note": "After a weaker kick it comes back while moving fast sideways, and might then bounce off.", "r²SCAN": 25.9}]}, {"quantity": "the frozen removal energy, in eV", "methods_and_checks": ["In VASP, on few k-points. The energy to take the kicked atoms far away with every atom frozen, theirs and the slab's, as single points on the r²SCAN structure. The slab and the free atoms are each neutral, and each the lowest that a few starting spins led to. The other methods start from r²SCAN's electronic states, and only rVV10 has long-range dispersion. Nothing relaxes, so it's more than a desorption energy. It can't be measured."], "members": [{"member": "Si from atom 82, with 4 bonds to N and O", "r²SCAN": 17.02, "r²SCAN+rVV10": 17.18, "PBEsol": 17.46, "RPBE": 15.84, "HSE06": 17.21}, {"member": "Si from atom 83, with 4 bonds to N and O", "r²SCAN": 18.37, "r²SCAN+rVV10": 18.53, "PBEsol": 18.44, "RPBE": 16.7, "HSE06": 18.59}, {"member": "SiO from atom 82, with 4 bonds to N, O and Si", "r²SCAN": 13.86, "r²SCAN+rVV10": 14.06, "PBEsol": 13.48, "RPBE": 11.93, "HSE06": 14.28}, {"member": "SiO from atom 83, with 4 bonds to N, O and Si", "r²SCAN": 15.42, "r²SCAN+rVV10": 15.66, "PBEsol": 15.09, "RPBE": 13.27, "HSE06": 15.62}, {"member": "SiO₃ from atom 83, with 4 bonds to N and Si", "r²SCAN": 18.16, "r²SCAN+rVV10": 18.49, "PBEsol": 17.71, "RPBE": 15.68, "HSE06": 18.61}], "agreement": {"margin": 0.1, "all methods": {"on_each_member's_sign": {"agree": 5, "disagree": 0}, "on_each_pair's_order": {"agree": 8, "disagree": 1, "too_close_to_tell": 1}}, "r²SCAN+rVV10 against r²SCAN": {"on_each_member's_sign": {"agree": 5, "disagree": 0}, "on_each_pair's_order": {"agree": 9, "disagree": 0, "too_close_to_tell": 1}, "mean_difference": 0.218, "mean_absolute_difference_as_percent_of_the_mean_size": 1.3, "mean_absolute_difference_in_changes_between_members_as_percent_of_their_mean_size": 3.6}, "PBEsol against r²SCAN": {"on_each_member's_sign": {"agree": 5, "disagree": 0}, "on_each_pair's_order": {"agree": 10, "disagree": 0}, "mean_difference": -0.13, "mean_absolute_difference_as_percent_of_the_mean_size": 2.0, "mean_absolute_difference_in_changes_between_members_as_percent_of_their_mean_size": 19.0}, "RPBE against r²SCAN": {"on_each_member's_sign": {"agree": 5, "disagree": 0}, "on_each_pair's_order": {"agree": 9, "disagree": 1}, "mean_difference": -1.88, "mean_absolute_difference_as_percent_of_the_mean_size": 11.4, "mean_absolute_difference_in_changes_between_members_as_percent_of_their_mean_size": 26.2}, "HSE06 against r²SCAN": {"on_each_member's_sign": {"agree": 5, "disagree": 0}, "on_each_pair's_order": {"agree": 9, "disagree": 0, "too_close_to_tell": 1}, "mean_difference": 0.296, "mean_absolute_difference_as_percent_of_the_mean_size": 1.8, "mean_absolute_difference_in_changes_between_members_as_percent_of_their_mean_size": 6.3}}}]}